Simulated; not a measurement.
{"material": "Hf0.5Zr0.5O2 with Lu on 12.5% of the cation sites and compensating vacancies on 3.12% of the O sites, stress-free", "series": ["Hf0.5Zr0.5O2 with 4 X on cation sites and 2 anion vacancies, in a cell of 32 formula units, stress-free: the element X changes", "Hf0.5Zr0.5O2 with 2n Lu on cation sites and n anion vacancies, in a cell of 32 formula units, stress-free: the number n changes", "Fluorite oxides with 4 Lu on cation sites and 2 anion vacancies, in a cell of 32 formula units, stress-free: the host changes"], "method": "Plane-wave PAW DFT in our DFT code, with static nuclei, in a neutral periodic cell of 32 formula units, Hf14Zr14Lu4O62. Structures were searched with the learned potential PET-MAD, which also proposed the steps, and relaxed on r²SCAN+rVV10's forces at the k-point (¼, ¼, ¼). Values in r²SCAN, PBEsol and LDA are each relaxed again in that functional, on its own lattice, and HSE06's are single points on the r²SCAN+rVV10 structures. Energies, gaps and charges are taken on four k-points that include Γ, after a search for lower electronic states, which also tries spin in the main method, and in the others if the gap is narrow. A gap is between the last filled and the first empty level there, a defect's included. The smooth cutoff is centred at 570 eV, or 510 eV in HSE06. The cell's edges are free and its angles held, but for the monoclinic phase's own. The polar phase's long axis is a, its polar and spacer layers alternate along b, and its polar axis is c. Space groups are those of the pure oxides. Each phase was tested for a plateau by relaxing its atoms further, towards 0.001 eV/Å, and then its cell if they moved, and any fall of over 0.5 meV per formula unit was kept. The cations are in one fixed quasi-random arrangement. Coordinations are Hoppe's effective ones, with their weighted bond lengths. PET-MAD tried each compensating vacancy or guest anion on each site in turn, separately in each stress-free phase. With several such vacancies that reaches only a few of their arrangements, so a phase's lowest one may lie several to tens of meV per formula unit under the one that is given. The search for the tetragonal phase leans against forms in which Hf and Zr lose their eighth bond, and of two searches for a sevenfold phase, one that keeps it whole is preferred to one that half collapses. Two cells' levels are lined up by the mean electrostatic potential at their O atoms. There is no vibrational, surface or interface energy.", "known_errors": ["The checks against measurements give mean differences, for r²SCAN+rVV10 unless another method is named. Our marks were set beforehand. A value's is in brackets, and changes between compositions or stresses have to be within 50% of their size, with 80% going the right way.", "The polar phase's lattice constants, against measured ones of HfO2 with Ce, Y or Zr and of ZrO2: 0.6% off on 16 values (mark 1%). This met our marks.", "The HSE06 gap, against a film of Hf0.5Zr0.5O2: 6% too high on 1 value (mark 10%). This met our marks.", "The tetragonal phase's energy over the monoclinic's at 0 K, against the heats of that change in hot HfO2 and ZrO2: 28% too high on 2 values (mark 30%); the change is 98% off. This missed our marks.", "Whether the dopants with which one lab found a high remanent polarisation (Y, La, Sr, Ba, Nd, Sm and Er) favour polar over monoclinic HfO2, at 6.25%, more than those with a low one (Al, Ga, In, Mg, Co and Ni): 42 of 42 pairs go the right way. This met our marks. The order within either group wasn't tested.", "Which way HfO2's phases move with more Y, Sr, Ba, Mg or Ce, against experiment: 5 of 6 go the right way. This met our marks. The wrong one is Mg's.", "Other dopants weren't checked, nor the effects of vacancies or strain.", "VASP's r²SCAN+rVV10 differs by 6% on 23 energies (of 36 meV per formula unit on average).", "In undoped crystals, on 33 energies (of 47 meV per formula unit on average), the differences from the RPA are 6% for r²SCAN+rVV10, 33% for r²SCAN, 13% for PBEsol, 35% for LDA and 50% for HSE06.", "A doped cell's stress-free phases are searched twice, the second time harder. So a lower form may remain.", "Another quasi-random arrangement of the dopants changed 84 energies between phases by 24% on average, and 28 meV per formula unit at most."], "energy_over_the_polar_phase_meV_per_formula_unit": {"monoclinic (P2₁/c)": {"r²SCAN+rVV10": -20.1, "r²SCAN": -37.6, "PBEsol": -37.9, "LDA": -23.4, "HSE06": -48.5, "methods_agree_on_the_sign": "yes"}, "antipolar orthorhombic (Pbca)": {"r²SCAN+rVV10": -3.2, "r²SCAN": -0.9, "PBEsol": -2.0, "LDA": -1.7, "HSE06": 1.4, "methods_agree_on_the_sign": "too close to tell"}, "tetragonal (P4₂/nmc)": {"r²SCAN+rVV10": -8.9, "r²SCAN": -1.2, "PBEsol": -8.4, "LDA": -24.4, "HSE06": -5.2, "methods_agree_on_the_sign": "too close to tell"}}, "lowest_of_these": {"r²SCAN+rVV10": "monoclinic", "r²SCAN": "monoclinic", "PBEsol": "monoclinic", "LDA": "tetragonal or monoclinic (within 2 meV)", "HSE06": "monoclinic"}, "r²SCAN+rVV10_over_the_polar_phase_in_two_other_quasi_random_arrangements_searched_once_meV_per_formula_unit": [{"monoclinic": -23.2, "antipolar": -11.2, "tetragonal": -15.4}, {"monoclinic": -31.2, "antipolar": -6.9, "tetragonal": -20.7}], "changes": {"from": "Hf0.5Zr0.5O2, stress-free", "the monoclinic (P2₁/c) phase's energy over the polar phase's, in meV per formula unit": {"r²SCAN+rVV10": 18.8, "r²SCAN": 18.1, "PBEsol": 18.5, "LDA": 20.8, "HSE06": 17.1, "methods_agree_on_the_sign": "yes"}, "the antipolar orthorhombic (Pbca) phase's energy over the polar phase's, in meV per formula unit": {"r²SCAN+rVV10": 13.6, "r²SCAN": 12.1, "PBEsol": 12.0, "LDA": 14.2, "HSE06": 11.9, "methods_agree_on_the_sign": "yes"}, "the tetragonal (P4₂/nmc) phase's energy over the polar phase's, in meV per formula unit": {"r²SCAN+rVV10": -62.8, "r²SCAN": -57.6, "PBEsol": -58.9, "LDA": -63.6, "HSE06": -59.4, "methods_agree_on_the_sign": "yes"}, "the polar phase's gap, in eV": {"r²SCAN+rVV10": -0.4, "r²SCAN": -0.36, "PBEsol": -0.3, "LDA": -0.33, "HSE06": -0.39, "methods_agree_on_the_sign": "yes"}, "the polar phase's last filled and first empty levels, in eV": {"HSE06": [0.03, -0.36]}}, "phases": {"polar orthorhombic (Pca2₁)": {"search": "PET-MAD relaxed 171 starts, of which 170 kept this phase, and r²SCAN+rVV10 refined 18.", "r²SCAN+rVV10": {"a_b_c_A": [5.243, 5.067, 5.112], "volume_per_cation_site_A3": 33.95, "by_element": {"Lu": {"coordination": 6.7, "bond_A": 2.249, "bader_charge_e": 2.22}, "Hf": {"coordination": 6.5, "bond_A": 2.12, "bader_charge_e": 2.72}, "Zr": {"coordination": 6.6, "bond_A": 2.142, "bader_charge_e": 2.68}, "O": {"coordination": 3.4, "bond_A": 2.142, "bader_charge_e": -1.36}}, "mean_anion_shifts_from_fluorite_A": {"tetragonal_along_a": 0.306, "polar_along_c": 0.234, "antipolar_along_c": 0.227}, "rms_shift_from_the_pure_phase_A": 0.18}, "r²SCAN": {"a_b_c_A": [5.26, 5.079, 5.126]}, "PBEsol": {"a_b_c_A": [5.235, 5.062, 5.105]}, "LDA": {"a_b_c_A": [5.184, 5.025, 5.063]}, "gap_eV": {"r²SCAN+rVV10": 4.18, "r²SCAN": 4.22, "PBEsol": 3.73, "LDA": 3.72, "HSE06": 5.33}, "lowest_sites_found": [{"what": "anion vacancy", "bonded_sites": ["Hf", "Lu", "Zr"], "nearest_dopant_A": 2.0, "nearest_vacancy_A": 5.8}, {"what": "anion vacancy", "bonded_sites": ["Hf", "Hf", "Zr"], "nearest_dopant_A": 3.4, "nearest_vacancy_A": 5.8}]}, "monoclinic (P2₁/c)": {"search": "PET-MAD relaxed 171 starts, of which 171 kept this phase, and r²SCAN+rVV10 refined 18.", "r²SCAN+rVV10": {"a_b_c_A": [5.321, 5.165, 5.197], "angles_deg": [90.0, 90.0, 99.3], "volume_per_cation_site_A3": 35.24, "by_element": {"Lu": {"coordination": 6.5, "bond_A": 2.221, "bader_charge_e": 2.21}, "Hf": {"coordination": 6.5, "bond_A": 2.117, "bader_charge_e": 2.71}, "Zr": {"coordination": 6.5, "bond_A": 2.136, "bader_charge_e": 2.67}, "O": {"coordination": 3.4, "bond_A": 2.137, "bader_charge_e": -1.36}}}, "r²SCAN": {"a_b_c_A": [5.341, 5.182, 5.204], "angles_deg": [90.0, 90.0, 99.4]}, "PBEsol": {"a_b_c_A": [5.315, 5.162, 5.193], "angles_deg": [90.0, 90.0, 99.6]}, "LDA": {"a_b_c_A": [5.265, 5.117, 5.156], "angles_deg": [90.0, 90.0, 99.6]}, "gap_eV": {"r²SCAN+rVV10": 3.94, "r²SCAN": 4.03, "PBEsol": 3.57, "LDA": 3.5, "HSE06": 5.11}, "last_filled_and_first_empty_levels'_shifts_from_the_polar_phase_eV": {"HSE06": [-0.02, -0.24]}, "lowest_sites_found": [{"what": "anion vacancy", "bonded_sites": ["Hf", "Lu", "Zr"], "nearest_dopant_A": 2.0, "nearest_vacancy_A": 5.6}, {"what": "anion vacancy", "bonded_sites": ["Hf", "Hf", "Zr"], "nearest_dopant_A": 3.6, "nearest_vacancy_A": 5.6}]}, "antipolar orthorhombic (Pbca)": {"search": "PET-MAD relaxed 171 starts, of which 171 kept this phase, and r²SCAN+rVV10 refined 18.", "r²SCAN+rVV10": {"a_b_c_A": [5.232, 5.061, 5.107], "volume_per_cation_site_A3": 33.81, "by_element": {"Lu": {"coordination": 6.6, "bond_A": 2.235, "bader_charge_e": 2.22}, "Hf": {"coordination": 6.7, "bond_A": 2.128, "bader_charge_e": 2.72}, "Zr": {"coordination": 6.6, "bond_A": 2.14, "bader_charge_e": 2.68}, "O": {"coordination": 3.4, "bond_A": 2.142, "bader_charge_e": -1.36}}}, "r²SCAN": {"a_b_c_A": [5.244, 5.074, 5.121]}, "PBEsol": {"a_b_c_A": [5.227, 5.055, 5.1]}, "LDA": {"a_b_c_A": [5.183, 5.015, 5.056]}, "gap_eV": {"r²SCAN+rVV10": 4.21, "r²SCAN": 4.26, "PBEsol": 3.76, "LDA": 3.74, "HSE06": 5.34}, "last_filled_and_first_empty_levels'_shifts_from_the_polar_phase_eV": {"HSE06": [-0.07, -0.07]}, "lowest_sites_found": [{"what": "anion vacancy", "bonded_sites": ["Lu", "Zr", "Zr"], "nearest_dopant_A": 2.1, "nearest_vacancy_A": 3.0}, {"what": "anion vacancy", "bonded_sites": ["Hf", "Hf", "Zr"], "nearest_dopant_A": 3.5, "nearest_vacancy_A": 3.0}]}, "tetragonal (P4₂/nmc)": {"search": "PET-MAD relaxed 171 starts, of which 171 kept this phase, and r²SCAN+rVV10 refined 18.", "r²SCAN+rVV10": {"a_b_c_A": [5.111, 5.095, 5.121], "volume_per_cation_site_A3": 33.34, "by_element": {"Lu": {"coordination": 7.4, "bond_A": 2.279, "bader_charge_e": 2.23}, "Hf": {"coordination": 6.7, "bond_A": 2.138, "bader_charge_e": 2.73}, "Zr": {"coordination": 6.9, "bond_A": 2.16, "bader_charge_e": 2.7}, "O": {"coordination": 3.5, "bond_A": 2.163, "bader_charge_e": -1.37}}, "rms_shift_from_the_pure_phase_A": 0.23, "share_of_Hf_and_Zr_with_eight_bonds_of_those_that_vacancies_allow": 0.81}, "r²SCAN": {"a_b_c_A": [5.124, 5.109, 5.139]}, "PBEsol": {"a_b_c_A": [5.103, 5.089, 5.111]}, "LDA": {"a_b_c_A": [5.058, 5.045, 5.062]}, "gap_eV": {"r²SCAN+rVV10": 4.37, "r²SCAN": 4.4, "PBEsol": 3.89, "LDA": 3.85, "HSE06": 5.61}, "last_filled_and_first_empty_levels'_shifts_from_the_polar_phase_eV": {"HSE06": [-0.04, 0.24]}, "lowest_sites_found": [{"what": "anion vacancy", "bonded_sites": ["Hf", "Hf", "Lu", "Zr"], "nearest_dopant_A": 2.1, "nearest_vacancy_A": 5.7}, {"what": "anion vacancy", "bonded_sites": ["Hf", "Hf", "Zr", "Zr"], "nearest_dopant_A": 4.2, "nearest_vacancy_A": 5.7}]}, "non-polar orthorhombic (Pbcn)": {"search": "PET-MAD relaxed 395 starts, of which 113 kept this phase, and r²SCAN+rVV10 refined 18.", "not_found": "In r²SCAN+rVV10 it relaxed to a structure nearer to the tetragonal phase. It ended 0.17 Å rms from the pure tetragonal phase, with 0 atoms over 0.7 Å from its sites, and 12% of the way to the polar phase. That end lies at +11.5 meV per formula unit from the polar phase."}}, "r²SCAN+rVV10_structure_of_the_polar_phase": {"cell_A": [[10.485, 0.0, 0.0], [0.0, 10.134, 0.0], [0.0, 0.0, 10.223]], "fractional_positions": {"Lu": "0.0153 0.0054 0.9983; 0.2365 0.5210 0.2719; 0.5033 0.5132 0.4995; 0.4855 0.7420 0.7496", "Hf": "0.0173 0.0103 0.4932; 0.9819 0.2413 0.7501; 0.0079 0.5050 0.5052; 0.9837 0.7423 0.2480; 0.2656 0.2449 0.4979; 0.2407 0.7466 0.5155; 0.5044 0.2370 0.2591; 0.4890 0.2485 0.7571; 0.5170 0.5074 0.9928; 0.4908 0.7352 0.2327; 0.7392 0.0079 0.7539; 0.7671 0.2412 0.0004; 0.7692 0.2432 0.4978; 0.7685 0.7367 0.9944", "Zr": "0.9859 0.2430 0.2444; 0.0195 0.5063 0.0034; 0.9807 0.7403 0.7513; 0.2359 0.0106 0.2474; 0.2375 0.0083 0.7394; 0.2587 0.2320 0.9830; 0.2334 0.5076 0.7493; 0.2637 0.7404 0.9995; 0.5172 0.0064 0.0013; 0.5204 0.0173 0.5212; 0.7394 0.0032 0.2501; 0.7310 0.5067 0.2491; 0.7325 0.5092 0.7463; 0.7613 0.7397 0.4969", "O": "0.1400 0.1454 0.1211; 0.1197 0.1501 0.3721; 0.1353 0.1418 0.6178; 0.1219 0.1443 0.8625; 0.0874 0.4006 0.1770; 0.1748 0.4142 0.4508; 0.0624 0.4081 0.6851; 0.1854 0.4060 0.9302; 0.1314 0.6512 0.1292; 0.1039 0.6459 0.3842; 0.1229 0.6398 0.6315; 0.1151 0.6390 0.8783; 0.0716 0.9075 0.1829; 0.1839 0.9119 0.4183; 0.0822 0.8947 0.6561; 0.1855 0.8971 0.9036; 0.3859 0.1422 0.1290; 0.3757 0.0985 0.3813; 0.3886 0.1271 0.6279; 0.3679 0.0994 0.8736; 0.3954 0.3614 0.3734; 0.3211 0.3473 0.6699; 0.4267 0.3412 0.9278; 0.3874 0.5989 0.1276; 0.3652 0.6721 0.3800; 0.3625 0.6138 0.6258; 0.3650 0.6033 0.8796; 0.3269 0.8518 0.1725; 0.3452 0.8744 0.6278; 0.4329 0.8411 0.9362; 0.6416 0.1403 0.1297; 0.6220 0.1398 0.3829; 0.6383 0.1482 0.6279; 0.6160 0.1440 0.8787; 0.5625 0.4013 0.1652; 0.6687 0.3932 0.4135; 0.5667 0.4093 0.6804; 0.6802 0.4032 0.9235; 0.6333 0.6401 0.1190; 0.6127 0.6436 0.3645; 0.6335 0.6436 0.6195; 0.6228 0.6406 0.8751; 0.5670 0.9112 0.1799; 0.6554 0.8964 0.4256; 0.5762 0.9202 0.6850; 0.6837 0.9091 0.9310; 0.8831 0.1087 0.1285; 0.8672 0.1056 0.3769; 0.8887 0.1034 0.6246; 0.8634 0.1126 0.8732; 0.8221 0.3463 0.1726; 0.9282 0.3429 0.4228; 0.8186 0.3417 0.6711; 0.9353 0.3380 0.9297; 0.8845 0.6061 0.1249; 0.8604 0.6039 0.3756; 0.8792 0.6074 0.6252; 0.8677 0.5992 0.8744; 0.8169 0.8384 0.1733; 0.9232 0.8482 0.4205; 0.8204 0.8444 0.6739; 0.9265 0.8348 0.9201"}}, "run_times": ["one phase's search with PET-MAD, and its r²SCAN+rVV10 relaxations in our DFT code, 2 runs (94 atoms): 1,339 to 1,536 s each on 4 vCPUs (AMD EPYC).", "one phase's search with PET-MAD, and its r²SCAN+rVV10 relaxations in our DFT code, 18 runs (94 atoms): 578 to 8,373 s each on 8 vCPUs (AMD EPYC).", "tighter r²SCAN+rVV10 relaxations of the phases in our DFT code, 12 runs (94 atoms): 60 to 174 s each on 8 vCPUs (AMD EPYC).", "r²SCAN+rVV10 single points in our DFT code, with a search for lower electronic states and Bader charges (94 atoms): 1,058 s on 16 vCPUs (AMD EPYC).", "the phases, bands and saddle relaxed again in r²SCAN, in our DFT code, with steps from PET-MAD (94 atoms): 1,867 s on 8 vCPUs (AMD EPYC).", "tighter r²SCAN relaxations of the phases in our DFT code (94 atoms): 374 s on 8 vCPUs (AMD EPYC).", "r²SCAN single points in our DFT code, with a search for lower electronic states (94 atoms): 512 s on 16 vCPUs (AMD EPYC).", "the phases, bands and saddle relaxed again in PBEsol, in our DFT code, with steps from PET-MAD (94 atoms): 1,257 s on 8 vCPUs (AMD EPYC).", "tighter PBEsol relaxations of the phases in our DFT code (94 atoms): 273 s on 8 vCPUs (Intel Xeon).", "PBEsol single points in our DFT code, with a search for lower electronic states (94 atoms): 95 s on 16 vCPUs (AMD EPYC).", "the phases, bands and saddle relaxed again in LDA, in our DFT code, with steps from PET-MAD (94 atoms): 1,253 s on 8 vCPUs (AMD EPYC).", "tighter LDA relaxations of the phases in our DFT code (94 atoms): 270 s on 8 vCPUs (Intel Xeon).", "LDA single points in our DFT code, with a search for lower electronic states (94 atoms): 75 s on 16 vCPUs (AMD EPYC).", "HSE06 single points in our DFT code, with a search for lower electronic states (94 atoms): 78 s on one H200.", "r²SCAN+rVV10 single points in our DFT code, with a search for lower electronic states, 2 runs (94 atoms): 155 to 200 s each on 16 vCPUs (AMD EPYC).", "HSE06 single points in our DFT code, with a search for lower electronic states, 2 runs (94 atoms): 14 to 15 s each on one H100."]}